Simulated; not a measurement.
{"formula": "CaF2", "space_group": "Fm-3m", "property": "sound speeds, the Debye temperature, and rough estimates of the thermal conductivity", "method": {"name": "Christoffel's equation for sound, starting from the crystal as relaxed in revPBE", "program": "dft", "run_in": "revPBE", "by_quantity": ["Debye temperature, longitudinal speed of sound, transverse speed of sound: revPBE, from the elastic constants"], "in_general": "The elastic constants, from strained cells in the ground state's own method, give the speeds and the Debye temperature. Cahill's model gives the conductivity of a glass, and Slack's formula a rough one for the crystal, with no scattering calculated and the anharmonicity guessed from Poisson's ratio. In our test on 51 measured crystals, with r²SCAN's elastic constants, Slack's was typically off by a factor of 2.6, either way. The ground state's own program gives the stresses. Our own scripts fit the elastic constants to them, and apply the published formulas."}, "values": {"longitudinal_sound_speed_of_a_polycrystal_in_km/s": 6.18, "shear_sound_speed_of_a_polycrystal_in_km/s": 3.37, "Debye_mean_of_the_sound_speeds_in_km/s": 3.7, "highest_sound_speed_in_any_direction_in_km/s": 6.91, "lowest_sound_speed_in_any_direction_in_km/s": 2.85, "acoustic_impedance_of_a_polycrystal_in_MRayl": 18.4, "Debye_temperature_from_the_elastic_constants_in_K": 451, "least_lattice_thermal_conductivity_at_300_K_by_Cahill's_model_in_W/(m_K)": 1.04, "lattice_thermal_conductivity_at_300_K_by_Slack's_formula_in_W/(m_K)": 10.2}, "structure": {"cell": {"a": 5.587}, "sites": [["Ca", "4a", 0, 0, 0], ["F", "8c", 0.25, 0.25, 0.25]], "relaxed_in": "revPBE", "starting_structure": "a measured one from the Crystallography Open Database"}, "notes_on_the_results": {"notes": ["Sound, from the elastic constants by the DFT code's revPBE: in a polycrystal 6.18 km/s lengthwise and 3.37 in shear, from a bulk modulus of 68.4 GPa, a shear modulus of 33.8 GPa and a density of 2.97 g/cm³. Its acoustic impedance is 18.4 MRayl.", "The three waves' speeds in km/s are 6.91, 2.85 and 2.85 along a. Over all directions they range from 2.85 to 6.91.", "Debye temperature: 451 K, from a mean speed of 3.70 km/s, which is over the single crystal's directions and weights the slowest waves most.", "Cahill's model gives 1.04 W/(m K) at 300 K for the conductivity that its lattice would have as a glass, which is roughly the least that it could have.", "Slack's formula gives 10 W/(m K) at 300 K, for 3 atoms in the primitive cell and a Grüneisen parameter of 1.70, which is only guessed from Poisson's ratio, 0.29. No scattering of phonons was calculated."]}, "run_times": {"this_calculation": ["revPBE relaxation in a fixed cell for the elastic constants, 2 runs (3 atoms, 432 k-points, 2 steps): 3 to 5 s each on 4 vCPUs (Intel Xeon)."]}}